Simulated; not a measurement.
{"formula": "CdSnAsP", "space_group": "R3m", "property": "lattice thermal conductivity", "of": {"temperature_K": 600}, "method": {"name": "the phonons' Boltzmann equation with three-phonon, four-phonon and isotope scattering but none by electrons, and wave-like tunnelling between branches, on forces from r²SCAN+rVV10", "program": "The DFT code, phono3py 4.13 and FourPhonon 1.3, with our own scripts for the force constants", "known_error": "In our test of r²SCAN near 300 K on 44 crystals that are bonded in three dimensions, it lay typically 13% above single crystals' measured values and 50% above polycrystals', and one in ten was off by a factor of 2. None of those was a metal or a magnet, or held hydrogen."}, "notes": ["As and P are ordered here on sites with like surroundings, over which a real sample may mix them at random. The conductivity is the ordered model's. Scattering by disorder is left out, so the disordered alloy's may be several times lower, above all where it mixes unlike masses.", "The conductivity is a mean over directions, for the perfect lattice as it is at 0 K, whether or not that survives to this temperature.", "The force constants were fitted to the forces in 150 randomly displaced supercells, without the long-range forces of Born charges, which need a gap.", "The strongest bonds set the cubic forces' share, which says little of a loosely held atom.", "The carriers' medians are weighted by the heat that each mode carries, and that of the free path needn't be the product of the other two. These medians follow whichever modes still carry the heat, so more scattering can raise them.", "Branches are counted from the lowest at each wavevector.", "The phonons' mesh has 3,249 wavevectors, and a listed mode's share of the heat is that of all its equivalent wavevectors together. The modes nearest Γ also stand for the longer waves that the mesh misses, so their shares, and those of the lowest frequencies, depend on the mesh. The four-phonon rates are sampled at random, so the lifetime and share of a mode that is scattered mostly that way can be far off.", "Tunnelling between branches is in the conductivity, and is left out of the shares of the heat and of the medians.", "The grains' walls are taken to scatter every phonon. The values by axis within one grain include tunnelling.", "The heat capacity and the diffusivity too are the vibrations' alone.", "The supercells' electrons are smeared by 0.2 eV, which weakens any anomaly that comes from the Fermi surface.", "Wavevectors q are in the reciprocal axes of the conventional cell.", "The values leave out spin–orbit coupling."], "caution": "Some of these results are doubtful; see the notes after them.", "values": {"conductivity_W_per_m_K": 4.1, "conductivity_by_axis_W_per_m_K": {"a": 4.7, "b": 4.7, "c": 2.9}, "isotopically_pure_conductivity_W_per_m_K": 4.1, "conductivity_in_100_nm_grains_W_per_m_K": 2.4, "conductivity_by_axis_within_one_100_nm_grain_W_per_m_K": {"a": 2.8, "b": 2.8, "c": 1.6}, "frequency_below_which_heat_is_carried_in_100_nm_grains_cm-1": {"50%": 45, "90%": 97}, "percent_of_heat_by_the_lowest_three_branches_in_100_nm_grains": 66, "lattice_thermal_diffusivity_mm2_per_s": 2.7, "isochoric_heat_capacity_MJ_per_m3_K": 1.52, "heat_carriers": {"median_free_path_nm": 74, "median_speed_km_per_s": 2.0, "median_lifetime_ps": 37, "percent_of_heat_capacity_that_carries_half_the_heat": 0.89}, "frequency_below_which_heat_is_carried_cm-1": {"50%": 35, "90%": 82}, "percent_of_heat_by_frequency_cm-1": {"0 to 20": 17, "20 to 40": 43, "40 to 60": 20, "60 to 80": 9, "80 to 100": 5, "100 to 120": 3, "over 120": 3}, "percent_of_heat_by_branch": {"1": 25, "2": 30, "3": 24, "4": 10, "5": 9, "6": 2, "7 to 12": 1}, "modes_that_carry_the_most_heat": [{"branch": 3, "at": "q = (1/19, 0, 0)", "equivalent_wavevectors": 6, "frequency_cm-1": 21, "speed_km_per_s": 4.3, "lifetime_ps": 85, "percent_of_heat": 4.8}, {"branch": 1, "at": "q = (1/19, 0, 0)", "equivalent_wavevectors": 6, "frequency_cm-1": 9, "speed_km_per_s": 2.0, "lifetime_ps": 260, "percent_of_heat": 2.9}, {"branch": 3, "at": "q = (1/19, 1/19, 1/3)", "equivalent_wavevectors": 12, "frequency_cm-1": 39, "speed_km_per_s": 3.7, "lifetime_ps": 44, "percent_of_heat": 2.8}, {"branch": 3, "at": "q = (1/19, 1/19, 0)", "equivalent_wavevectors": 6, "frequency_cm-1": 35, "speed_km_per_s": 4.0, "lifetime_ps": 70, "percent_of_heat": 2.7}, {"branch": 3, "at": "q = (0, 1/19, 1/3)", "equivalent_wavevectors": 6, "frequency_cm-1": 29, "speed_km_per_s": 3.8, "lifetime_ps": 55, "percent_of_heat": 2.4}, {"branch": 3, "at": "q = (1/19, 0, 1/3)", "equivalent_wavevectors": 6, "frequency_cm-1": 28, "speed_km_per_s": 3.8, "lifetime_ps": 55, "percent_of_heat": 2.2}, {"branch": 2, "at": "q = (1/19, 0, 0)", "equivalent_wavevectors": 6, "frequency_cm-1": 10, "speed_km_per_s": 2.2, "lifetime_ps": 140, "percent_of_heat": 2.0}, {"branch": 3, "at": "q = (2/19, 0, 0)", "equivalent_wavevectors": 6, "frequency_cm-1": 41, "speed_km_per_s": 4.1, "lifetime_ps": 53, "percent_of_heat": 2.0}], "heat_capacity_weighted_anharmonic_linewidth_percent_of_frequency": 3.1, "that_linewidth_without_four_phonon_scattering_percent": 1.6, "cubic_forces_at_classical_thermal_displacements_percent_of_harmonic": 26, "four_phonon_percent_of_heat_carrying_phonons_scattering": 36, "tunnelling_percent_of_conductivity": 2}, "structure": {"cell": {"a": 4.238, "c": 20.658}, "sites": [["Cd", "3a", 0, 0, 0], ["Sn", "3a", 0, 0, 0.4784], ["As", "3a", 0, 0, 0.8662], ["P", "3a", 0, 0, 0.3597]], "relaxed_in": "r²SCAN+rVV10", "starting_structure": "a calculated one from the Alexandria database"}, "ground_state": {"method": "r²SCAN+rVV10", "program": "dft", "energy_above_hull_meV_per_atom": 48, "magnetic_order": "none"}, "notes_on_the_results": {"notes": ["In r²SCAN+rVV10 the crystal has no gap, or one of under 0.1 eV. Heat that electrons carry, which is most of a good metal's, is left out, and so is their scattering of phonons. In our test, InAs, InSb and black phosphorus, whose calculated gaps are under 0.1 eV, came within 13% of their measured conductivities. Cu, TiC and θ-TaN came within 15% of the lattice's part in published calculations that have that scattering, but W was 4 times as high. Al was about 2 to 3.5 times as high as published even without it. TiN, HfN, TaC and NbC, which were checked for their high values, were 4 to 9 times as high as published lattice parts.", "The conductivity would be 80% higher without four-phonon scattering, and 1% lower in the relaxation-time approximation. The rise without four-phonon scattering is more than those collisions' share suggests, partly since it rests on modes with little other scattering, which are sampled coarsely.", "Our own correction for the longest sound waves, which phono3py's mesh samples poorly, gives 10% of the conductivity.", "By the fitted force constants, the lowest optical mode at Γ is 46 cm⁻¹, moving the atoms mostly perpendicular to c, with 48% of its kinetic energy on Cd, 26% on Sn and 16% on As; and the lowest mode of the waves that double the cell, at q = (0, 0, 3/2), is 28 cm⁻¹, moving the atoms mostly perpendicular to c, with 37% of its kinetic energy on Sn, 35% on Cd and 19% on As. Under 40 cm⁻¹ the fit can be off by tens of cm⁻¹, and can hide a weak instability. A mode can be low because its atoms are heavy, so these shares needn't show which atom is held most loosely.", "A separate calculation of its harmonic spectrum, by frozen waves, found no imaginary mode at its own wavevectors.", "The remaining notes are on the crystal's structure and ground state.", "Another structure of this formula, one from OQMD in space group Cc, lies 46 meV per atom below the crystal.", "The ground state's bands, in r²SCAN+rVV10, touch or overlap only slightly, and that functional can close a real gap."]}, "run_times": {"this_property": ["Drawing of randomly displaced supercells: 1 s on 4 vCPUs (Intel Xeon).", "r²SCAN+rVV10 single point, 150 runs: from 7 s (16 atoms, 36 k-points) to 47 s (32 atoms, 60 k-points) on 16 vCPUs (AMD EPYC), summing to 41 min.", "r²SCAN+rVV10 single point, 4 runs (16 atoms, 3×3×3 k-mesh): 17 to 18 s each on 4 vCPUs (AMD EPYC), summing to 69 s.", "phono3py and FourPhonon, phonon Boltzmann transport with three-phonon scattering and randomly sampled four-phonon processes, after a fit of force constants to given forces (4 atoms, 3,249 three-phonon q-points): 1.9 min on 16 vCPUs (AMD EPYC).", "Together these used 11 vCPU-hours."]}}